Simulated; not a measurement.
{"formula": "In4Sn", "space_group": "C2/m", "property": "Mössbauer parameters", "of": {"nucleus": "119Sn"}, "method": {"name": "r²SCAN", "program": "dft", "known_error": "In our tests its isomer shifts missed 27 measured ones by 0.12 mm/s on average, and its splittings were typically a quarter off, and too large for tin(II)."}, "notes": ["The parameters are for atoms at rest. Velocities are for the γ ray of 23.87 keV. The splitting has the sign of eQVzz, for the excited level's tabulated quadrupole moment Q of −132 mb (Stone, IAEA, INDC(NDS)-0833, 2021).", "The isomer shift is against CaSnO₃ or SnO₂, from the density at the nucleus by a straight line that is fitted to the measured shifts of 27 sites. How well it ranks similar crystals hasn't been tested.", "Spin–orbit coupling is left out, which can move the gradients at and beside In and Sn. In our tests it moved some heavy elements' by next to nothing, and Bi's in Bi₂Se₃ by over half.", "The remaining notes are on the crystal's structure and ground state.", "r²SCAN puts grey tin, the reference for Sn, about 0.1 eV per atom too far below white tin, the metal (against the real difference in Mehl et al., arXiv:2010.07168). So a metal's formation energy can be about 0.1 eV too high for each Sn atom, as our fit to measured intermetallics also finds, with a wide scatter. That changes its energy above the hull only where elemental Sn is a competing phase."], "caution": "The crystal's structure or ground state is in some doubt; see the notes after the results.", "structure": {"cell": {"a": 10.136, "b": 4.49, "c": 7.337, "beta": 126.99}, "sites": [["In", "4i", 0.1971, 0, 0.5948], ["In", "4i", 0.3994, 0, 0.1989], ["Sn", "2a", 0, 0, 0]], "relaxed_in": "r²SCAN", "starting_structure": "a calculated one from the Alexandria database"}, "values": {"sites": {"Sn": {"isomer_shift_mm_per_s": 2.8, "quadrupole_splitting_mm_per_s": -0.64, "Vzz_1e21_V_per_m2": 7.63, "asymmetry": 0.19, "Vzz_axis": "at 86° to its shortest bond (to In)"}}}, "ground_state": {"method": "r²SCAN", "program": "dft", "energy_above_hull_meV_per_atom": 45, "magnetic_order": "none"}, "notes_on_the_results": {"notes": ["By Löwdin's projections, Sn's valence shell holds 1.56 s and 2.29 p electrons, of which the p orbital along the axis of Vzz holds 0.70 electrons, and the two across it 0.80 each on average. These counts move charge from anions to cations, so they compare only between sites with like neighbours, and to about 0.03 electron. In our tests an imbalance of under 0.2 electron followed the gradient poorly. In a few test crystals an s electron was worth about +3.6 mm/s of shift, and a p electron −0.4.", "The remaining notes are on the crystal's structure and ground state.", "The crystal's relaxation moved far from the starting structure.", "Started from a learned potential's guess instead, DFT relaxes the crystal into another form, with space group I4/m and 26.55 Å³ per atom, which is 5 meV per atom lower."]}, "run_times": {"this_property": ["r²SCAN single point with electric field gradients, 2 runs (5 atoms): 9 s (1,440 k-points) and 20 s (3,024 k-points) on 16 vCPUs (AMD EPYC).", "r²SCAN single point (5 atoms, 672 k-points): 25 s on 4 vCPUs (AMD EPYC).", "Together these used 9.4 vCPU-minutes."]}}